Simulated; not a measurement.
{"formula": "CrGeMoO6", "space_group": "P4_2nm", "property": "electric field gradients and quadrupole couplings", "method": {"name": "r²SCAN+U (U = 1 eV on Cr and 2.7 eV on Mo)", "program": "dft", "known_error": "In our tests on 74 crystals, none a known magnet or with a U, 83 quadrupole couplings lay typically 10% from the measured ones, but small ones can be far off, and in four salts with nearly degenerate d orbitals Fe's Mössbauer splittings were mostly 1.6 to 3 times too large."}, "notes": ["The gradients are for atoms at rest. Vzz is the tensor's principal value of largest size. A coupling is the size of eQVzz/h, for the isotope's tabulated quadrupole moment Q (Stone, IAEA, INDC(NDS)-0833, 2021). A site's number counts its element's sites in the structure's order.", "The gradients are those of the magnetic state, whose order, uneven filling of the orbitals or slight distortion can give a site a gradient or an asymmetry that the structure's symmetry forbids. Where it makes a site's atoms differ, the largest is given. An NQR line leaves out the hyperfine field of that order, which would split it.", "The remaining notes are on the crystal's structure and ground state.", "The gap in r²SCAN+U may be too narrow, but a U on Mo or W can also open a gap in a crystal that is really a metal.", "r²SCAN+U can choose the wrong magnetic order, or give one to a crystal that really has none."], "caution": "Some of these results are doubtful; see the notes after them.", "values": {"sites": {"Cr": {"Vzz_1e21_V_per_m2": -1.81, "asymmetry": 0.61, "isotope": "53Cr", "quadrupole_coupling_size_MHz": 6.56, "highest_NQR_line_MHz": 3.48}, "Ge": {"Vzz_1e21_V_per_m2": 2.45, "asymmetry": 0.32, "isotope": "73Ge", "quadrupole_coupling_size_MHz": 11.6, "highest_NQR_line_MHz": 1.92}, "Mo": {"Vzz_1e21_V_per_m2": 10.8, "asymmetry": 0.55, "isotope": "95Mo", "quadrupole_coupling_size_MHz": 5.73, "highest_NQR_line_MHz": 1.63}, "O1": {"Vzz_1e21_V_per_m2": -5.11, "asymmetry": 0.77, "Vzz_axis": "at right angles to c", "isotope": "17O", "quadrupole_coupling_size_MHz": 3.16, "highest_NQR_line_MHz": 0.869}, "O2": {"Vzz_1e21_V_per_m2": -6.17, "asymmetry": 0.7, "Vzz_axis": "at right angles to c", "isotope": "17O", "quadrupole_coupling_size_MHz": 3.82, "highest_NQR_line_MHz": 1.06}, "O3": {"Vzz_1e21_V_per_m2": 6.8, "asymmetry": 0.88, "Vzz_axis": "at right angles to c (towards a neighbouring Ge)", "isotope": "17O", "quadrupole_coupling_size_MHz": 4.21, "highest_NQR_line_MHz": 1.13}}}, "structure": {"cell": {"a": 4.508, "c": 8.976}, "sites": [["Cr", "2a", 0, 0, 0], ["Ge", "2a", 0, 0, 0.335], ["Mo", "2a", 0, 0, 0.668], ["O", "4c", 0.1919, 0.1919, 0.4967], ["O", "4c", 0.1952, 0.1952, 0.1745], ["O", "4c", 0.2041, 0.2041, 0.8355]], "relaxed_in": "r²SCAN+U (U = 1 eV on Cr and 2.7 eV on Mo)", "starting_structure": "a calculated one from the Alexandria database"}, "ground_state": {"method": "r²SCAN+U", "program": "dft", "energy_above_hull_meV_per_atom": 3, "magnetic_order": "antiferromagnetic"}, "notes_on_the_results": {"notes": ["By Löwdin's projections, O1's p orbital along the axis of Vzz holds 1.73 electrons, and the two across it 1.62 each on average; O2's p orbital along the axis of Vzz holds 1.75 electrons, and the two across it 1.62 each on average; O3's p orbital along the axis of Vzz holds 1.56 electrons, and the two across it 1.72 each on average. These counts move charge from anions to cations, so they compare only between sites with like neighbours, and to about 0.03 electron. In our tests an imbalance of under 0.2 electron followed the gradient poorly.", "Where the asymmetry is near 1, Vzz's sign and axis say little.", "The remaining notes are on the crystal's structure and ground state.", "The electrons with a U may settle in several states, and this is the lowest that a search found in this cell."]}, "run_times": {"this_property": ["r²SCAN+U single point with electric field gradients (18 atoms, 192 k-points, spin-polarised): 38 s on 16 vCPUs (AMD EPYC).", "r²SCAN+U single point (18 atoms, 192 k-points, spin-polarised): 37 s on 16 vCPUs (AMD EPYC).", "Together these used 20 vCPU-minutes."]}}